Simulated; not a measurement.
{"material": "amorphous SiO₂/largely crystalline HfO₂ with an oxide layer of Sr, at 3.6×10¹⁴ cations/cm²", "family": "thinner and thicker dipole layers between amorphous silica and largely crystalline hafnia", "design": {"dopant": "Sr", "codopant": null, "share": 50, "cations": 4}, "added_cations_1e14_per_cm2": {"Sr": 3.63}, "method": "Learned potentials made this structure. NEP89 quenched the two films, and PET-MAD relaxed them, and then, with every mass set to 25 u, melted the middle of the stack at 5000 K, held it at 3200 K for 4.5 ps, cooled it to 1400 K in 9 ps and then to 100 K, and relaxed it. r²SCAN in our DFT code at 500 eV (PAW, Γ point, dipole correction) then relaxed it for up to 12 steps, towards 0.12 eV/Å. Atoms tagged 0 stayed where the potentials put them, and those tagged 2 moved as one body. The undoped stacks' and crystalline oxides' values were calculated beforehand in our DFT code, with the same PAW files. A threshold shift is the vacuum step of a blank, which is the same stack with a layer of HfO₂, less this stack's. The blank's layer has as many cations as this one. What HSE06 adds to the blank is taken from a blank with eight. No cell was tested for whether bonds still join the silica to the hafnia.", "check_against_measurements": {"summary": "At these doses this method failed its check, on La, Al and Y. With 4 cations their shifts from the blank were 0.165 V off (root mean square), where predicting no shift gives 0.166, and with 12 they were 0.37 V off, against 0.29. From the stack with no layer, which wasn't the check's zero, they were 0.05 and 0.20 V off. At both doses the three came out in the measured order, and differences between them were 0.04 and 0.31 V off, against 0.26 and 0.47 for predicting none. The measured values were interpolated or scaled from other doses. The other elements, and the gap, thickness and energy, are unchecked.", "properties": {}}, "limits": "There is no silicon channel, gate metal or fixed charge, and the layer was put at the interface by hand. The potentials have no explicit long-range electrostatics. PET-MAD's energies favour large dipoles more than r²SCAN's do, so it probably exaggerates differences between layers. The slab's free faces can set its gap. The melt's height is fixed by an assumed volume for each oxide, which the added thickness mostly repeats.", "zero_of_the_shifts": "The blank only adds HfO₂ to HfO₂, which should shift nothing, yet its vacuum step lies 0.21 ± 0.05 V from that of the stack with no layer, for an unknown cause. So the zero of these shifts is unsure by about that much, and those from the blank were mostly more negative than the measured ones.", "cells": 128, "threshold_shift_V": {"mean": -0.639, "standard_error": 0.076}, "added_thickness_angstrom": {"mean": 1.261, "standard_error": 0.021}, "slab_gap_r2SCAN_plus_HSE06_opening_eV": {"mean": 4.962, "standard_error": 0.044}, "energy_per_cation_from_crystalline_oxide_eV": {"mean": -1.436, "standard_error": 0.062}, "single_cells_shifts_V": [0.25, 0.03, 1.13, 0.99, -0.73, -0.27, -2.54, -0.5, -2.79, -1.47, -0.84, -0.56, -0.21, -2.65, -0.78, -0.33, -1.36, -0.24, 0.91, -0.65, -0.22, 0.32, -1.08, 0.11, -1.24, -0.54, -1.09, -2.75, -0.97, -0.77, 0.22, 0.44, -1.25, -0.52, -0.13, -0.62, -0.8, 0.22, -1.17, -0.55, -1.35, -0.35, -0.33, -1.88, -0.45, -0.59, -1.75, -0.44, -1.26, 0.6, -1.61, -1.33, 1.27, -0.86, -0.94, -1.77, -1.45, -0.37, -0.41, -0.25, -1.01, -0.95, 0.44, 0.51, -0.36, -1.06, -1.4, -1.04, -1.29, -0.86, -0.07, -0.7, 0.66, -0.42, -0.03, -1.09, 0.2, -0.44, -1.42, -0.08, -0.19, 0.45, -1.15, -1.8, 0.32, -0.42, -0.76, -1.31, -0.27, -0.07, 0.37, -1.61, -1.2, 0.91, 0.32, -0.21, -0.09, -0.51, -0.84, -1.87, -1.53, -0.52, -0.28, 0.57, -1.89, -2.08, -1.27, -1.19, -0.76, -0.7, -0.9, -0.41, 0.34, -0.36, -1.21, 1.8, -1.9, -1.28, 0.31, -0.52, -0.77, -1.91, -0.97, -0.44, -1.91, -1.93, 1.09, -0.27], "report": "Means over 128 cells, each ± its standard error. Learned potentials melted, quenched and relaxed them, and r²SCAN relaxed their middles further.\nThreshold shift from the blank: −0.64 ± 0.08 V. Single cells scatter by 0.86 V, with quartiles of −1.22, −0.57 and −0.18 V.\nThat is a dipole of −0.47 ± 0.06 D for each added cation, counted positive where the hafnia's side is positive.\nFrom the stack with no layer, the shift would be −0.43 ± 0.08 V. At this dose that zero came nearer the measurements, on the three elements that were compared.\nFormal ionic charges on the same atoms, with no electronic screening, would give −0.60 ± 0.29 V from the blank.\nIn 4 of the cells, HSE06 at fixed atoms moves the shift by +0.03 ± 0.02 V. That isn't included.\nMeasured with Sr alone, in other stacks: the most negative of five caps of unknown dose (Kirsch et al., Applied Physics Letters, 2008), whose shifts were 0.25 to 0.6 V in size (Sivasubramani et al., VLSI Symposium 2007).\nSr: effective coordination number 5.0, with Sr–O bonds of 2.52 Å. Of its oxygens, 56% also bind Si and 63% Hf. Its depths have a standard deviation of 1.6 Å.\nAgainst the stack with no layer, Si–O–Si bridges change by −0.5 ± 0.2 a cell, and oxygens on just one Si by +1.2 ± 0.3. Against the blank, whose HfO₂ itself opens about two bridges, they change by +1.0 ± 0.2 and −1.9 ± 0.4.\nThickness added to the stack with no layer: +1.26 ± 0.02 Å. The melt was held 1.28 Å taller, by an assumed 35.3 Å³ for each added cation with its oxygen, so this thickness mostly repeats an input.\nGap of the whole slab: 4.96 ± 0.04 eV, against 5.13 in the blank. It is r²SCAN's mean of 3.89 eV, plus the 1.07 eV that HSE06 adds in 4 of the cells.\nIn r²SCAN the highest filled state lies 94% on O, with 23% in the two unmelted outer layers. In r²SCAN the lowest empty state lies 50% on O, 37% on Hf, 9% on Si, with 63% in the two unmelted outer layers. A state's shares are as our DFT code divides it among the atoms, and another division would give other shares.\nEnergy to take in a cation from SrO (space group 225, relaxed in r²SCAN in VASP): −1.44 ± 0.06 eV. It includes what the fast quench leaves in the glass.\nThe blank's layer has as many cations as this one. What HSE06 adds to the blank is taken from a blank with eight. No cell was tested for whether bonds still join the silica to the hafnia.\nr²SCAN's root mean square force on the melted atoms was 0.21 eV/Å before it relaxed them. The largest force left in a cell has a median of 0.10 eV/Å, and is at most 0.92.", "run_times": ["melt and quench of 2 cells with the learned potential PET-MAD, 64 runs (152 atoms): 2,214 to 6,472 s each on 4 vCPUs (AMD EPYC, Intel Xeon).", "r²SCAN relaxation in our DFT code, 128 runs (152 atoms): 79 to 532 s each on 16 vCPUs (AMD EPYC, Intel Xeon).", "HSE06 single point in our DFT code, 4 runs (152 atoms): 392 to 471 s each on 16 vCPUs (AMD EPYC)."]}